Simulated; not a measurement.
{"material": "amorphous Ca₇₀Zr₂₀Fe₁₀", "nominal_atomic_percent": {"Ca": 70.0, "Fe": 10.0, "Zr": 20.0}, "how_its_cells_were_made": "The learned potential PET-OMat-S 1.0 cooled 6 melts of about 100 atoms (starting temperature 1700 to 2100 K) at 19 to 23 K/ps, with its pressure corrected to DFT's, to 45% of their starting temperature, and then to 300 K in a few ps. VASP, in r²SCAN at one k-point, with collinear spin from a ferromagnetic start, then relaxed each glass's atoms and volume at 0 K. So fast a quench leaves more disorder than a real glass has, and the composition may really crystallise or unmix.", "caution": "Some of these results are doubtful; see the notes after them.", "cell": "Number 3 of 6. One cell's values scatter about the glass's.", "atoms_in_the_cell": {"Ca": 70, "Fe": 10, "Zr": 20}, "structure": {"method": "A learned potential's quench, relaxed in r²SCAN by VASP.", "cubic_cell_side_angstrom": 15.307, "positions_angstrom": {"Ca": [[12.05, 10.44, 1.92], [9.34, 5.7, 0.13], [1.38, 13.37, 7.62], [11.12, 14.01, 9.74], [8.23, 11.54, 9.78], [5.52, 10.97, 12.18], [10.35, 2.63, 1.97], [10.2, 1.89, 6.14], [4.99, 13.49, 8.6], [11.1, 8.05, 4.92], [7.82, 0.17, 3.78], [6.27, 3.46, 5.3], [12.89, 4.61, 14.34], [8.27, 8.12, 9.62], [8.43, 14.09, 7.17], [10.4, 6.09, 11.6], [11.88, 10.76, 11.25], [14.18, 7.41, 10.98], [6.43, 12.26, 0.82], [1.58, 6.42, 2.52], [11.74, 8.51, 14.23], [2.49, 12.92, 11.23], [4.47, 6.55, 4.93], [10.16, 2.45, 9.79], [4.75, 0.06, 1.91], [14.86, 2.82, 1.89], [14.76, 7.65, 5.38], [7.67, 0.69, 15.11], [12.82, 4.0, 4.92], [7.33, 7.88, 13.41], [2.38, 7.08, 8.12], [10.23, 14.44, 12.96], [15.01, 10.74, 13.12], [11.11, 10.38, 7.67], [5.78, 12.23, 4.89], [10.04, 13.52, 1.23], [2.18, 9.54, 10.74], [2.41, 10.0, 5.6], [12.68, 0.67, 14.9], [14.05, 11.5, 4.82], [9.18, 11.15, 13.74], [4.01, 0.62, 5.97], [9.06, 5.31, 7.37], [3.46, 8.37, 14.17], [14.67, 13.56, 1.5], [12.89, 6.55, 2.11], [3.41, 3.15, 2.88], [6.79, 2.08, 8.44], [7.45, 14.78, 10.9], [0.15, 0.75, 5.27], [8.58, 5.59, 3.67], [2.64, 12.23, 15.06], [7.5, 8.73, 5.82], [4.37, 9.54, 2.43], [14.78, 10.15, 8.36], [9.74, 11.89, 4.54], [8.45, 9.14, 1.89], [5.03, 9.78, 8.3], [12.15, 15.12, 3.69], [2.32, 13.11, 3.62], [13.0, 14.07, 7.1], [9.96, 2.83, 13.26], [1.21, 4.17, 5.88], [0.43, 9.85, 1.78], [2.06, 0.78, 14.96], [2.24, 4.32, 14.66], [5.51, 5.91, 1.06], [15.3, 7.1, 14.36], [4.88, 14.64, 13.35], [12.63, 5.89, 8.09]], "Fe": [[7.76, 4.96, 12.91], [7.12, 3.76, 14.74], [4.01, 5.49, 10.07], [4.17, 2.16, 12.89], [14.98, 2.47, 10.45], [5.06, 2.74, 15.1], [12.9, 13.39, 12.26], [5.14, 3.37, 10.54], [0.01, 4.83, 11.95], [14.78, 0.03, 9.14]], "Zr": [[2.4, 3.29, 11.33], [13.68, 2.09, 8.33], [14.43, 13.12, 10.43], [6.77, 3.01, 1.89], [13.12, 3.87, 11.05], [0.49, 4.54, 9.33], [2.17, 6.26, 11.67], [15.1, 2.5, 13.06], [1.56, 1.53, 8.65], [6.76, 2.42, 12.32], [5.09, 7.4, 10.89], [4.23, 1.05, 10.44], [13.34, 0.62, 11.27], [5.7, 5.95, 8.14], [12.51, 12.42, 14.43], [7.15, 4.98, 10.51], [4.97, 4.83, 12.89], [14.99, 14.14, 13.34], [1.31, 0.46, 11.48], [3.61, 3.72, 8.36]]}}, "density": {"method": "The volume that VASP's r²SCAN gave after the learned potential's quench.", "known_error": "Against 31 measured amorphous metals it was 3% high on average, and its root-mean-square error in a change was 9%.", "g_per_cm3": 2.4}, "notes_on_the_results": {"caution": ["Some or all of this alloy's cells have partly unmixed, into domains about as wide as a cell. So the values can depend on the cell's size, and needn't be a uniform glass's."]}}